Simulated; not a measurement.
{"material": "amorphous Zr₅₁Ti₃₉Hf₁₀ oxide", "family": "optical oxide films and glasses", "design": {"base": "Zr", "second": "Ti", "second_percent": 39, "third": "Hf", "third_percent": 10, "fourth": null, "fourth_percent": 0}, "nominal_atomic_percent": {"Hf": 3.33, "O": 66.67, "Ti": 13.0, "Zr": 17.0}, "method": "One cell of this glass, which learned potentials quenched from the melt and DFT then relaxed. One cell's values scatter about the glass's. Springs kept the hot anions from pairing. So fast a quench leaves more disorder than a real glass has, and the composition may really crystallise or unmix. VASP then calculated the cells in r²SCAN+rVV10 at one k-point, without spin. A cell counts as relaxed if no force is over 0.15 eV/Å. A learned potential proposes how the ions follow a strain or a field, and directions in which it slides are pinned. That can leave one cell's modulus a fifth too high. The moduli are Voigt's averages, an upper bound. Neighbours are counted within 1.32 times the cation's usual distance to its three nearest anions, and their means are over the cations. The mean bond length averages each kind of bond's median. The formation energy is from the elements' crystals and molecules, whose runs had their own cutoff and k-meshes, with no correction. The electrons' responses are plain r²SCAN's. The spectrum is of independent electrons on a finer mesh, with the empty bands raised by HSE06's shift. Tauc's line is fitted where α is 30,000 to 200,000 per cm, and no gap is given where it ends well below the cells' lowest transitions. The index is at 633 nm, from ε∞ in a finite field, with that spectrum's dispersion.", "check_against_measurements": {"summary": "Against measurements on dense films and bulk glasses of oxides and oxynitrides, this method's mean error, and its root-mean-square error in a change, were: density 1% low and 5% (45 cases); Young's modulus 18% low and 21% (29 cases); index 1% high and 3% (34 cases); dielectric constant κ 3% low and 37% (76 cases); Tauc gap 13% low and 23% (31 cases, and 1 with no value). Over amorphous materials of all sorts, they were 1% high and 2% for 50 bond lengths, and 1% high and 13% for 53 coordination numbers. No formation energy or thermal conductivity was compared.", "properties": {"density": {"bar": "met", "least_change_taken_as_resolved": "12%"}, "Young's modulus": {"bar": "missed, with an error in a change of 21% (23% among films), against a bar of 11% and 64% for predicting no change", "least_change_taken_as_resolved": "26%"}, "refractive index": {"bar": "missed, with an error in a change of 4.1% among films, against a bar of 3.5% and 19% for predicting no change", "least_change_taken_as_resolved": "7%"}, "dielectric constant κ": {"bar": "missed, with an error in a change of 37% (45% among films), against a bar of 15% and 90% for predicting no change", "least_change_taken_as_resolved": "57%"}, "Tauc gap": {"bar": "missed, with an error in a change of 23%, against a bar of 9% and 39% for predicting no change", "least_change_taken_as_resolved": "26%"}, "mean bond length": {"bar": "missed, with an error in a change of 2.7% among films, against a bar of 2% and 22% for predicting no change", "least_change_taken_as_resolved": "4%"}, "mean coordination number": {"bar": "missed, with an error in a change of 13% (15% among films), against a bar of 10% and 69% for predicting no change", "least_change_taken_as_resolved": "17%"}}}, "known_limit": "In the comparison with measurements, five of nine films with much La or Zr had a calculated κ of 1.6 to 1.8 times the measured one, though two of LaLuO₃ had a third too little. So a rise in κ that comes from adding either may not be real.", "atoms_in_the_cell": {"Hf": 3, "O": 66, "Ti": 13, "Zr": 17}, "density_g_per_cm3": 5.399, "youngs_modulus_gpa": 145.598, "mean_coordination": 6.364, "mean_bond_length_angstrom": 2.067, "formation_energy_ev_per_atom": -3.538, "bulk_modulus_gpa": 135.391, "shear_modulus_gpa": 55.119, "failures": [], "structure_from_the_learned_potential": {"cubic_cell_side_angstrom": 10.52, "positions_angstrom": {"Hf": [[5.249, 8.714, 8.442], [1.25, 6.544, 2.619], [3.592, 9.594, 2.415]], "O": [[2.305, 0.069, 8.712], [8.517, 5.608, 6.658], [0.574, 3.211, 4.555], [1.726, 8.274, 6.224], [10.387, 10.258, 9.261], [6.258, 3.122, 3.821], [0.443, 7.655, 9.736], [3.371, 5.698, 6.959], [0.726, 5.44, 6.164], [3.168, 2.268, 9.856], [3.187, 8.059, 9.153], [2.053, 0.769, 6.073], [2.473, 7.992, 1.792], [6.949, 2.457, 6.716], [3.692, 9.152, 4.463], [7.7, 1.549, 1.482], [2.3, 6.348, 4.425], [7.973, 0.349, 8.986], [8.548, 9.756, 2.511], [0.236, 10.169, 1.196], [4.101, 9.087, 6.802], [0.859, 2.219, 8.526], [1.878, 10.389, 3.276], [3.825, 5.091, 9.7], [4.12, 5.44, 1.766], [6.01, 2.333, 10.161], [4.96, 1.119, 4.479], [6.495, 9.872, 6.942], [3.002, 0.194, 0.83], [7.502, 8.048, 8.597], [7.512, 7.072, 1.768], [8.385, 8.058, 5.591], [8.855, 5.336, 10.178], [7.257, 9.118, 0.406], [9.321, 3.901, 2.028], [9.665, 1.858, 10.45], [6.317, 9.57, 4.029], [0.735, 4.873, 8.943], [5.494, 7.057, 7.075], [5.424, 7.2, 9.884], [2.162, 3.357, 6.558], [3.879, 4.056, 4.534], [9.59, 3.114, 6.933], [9.466, 0.573, 6.992], [1.362, 2.648, 1.15], [9.949, 5.909, 3.876], [4.972, 8.14, 1.775], [5.16, 6.582, 4.456], [10.477, 10.153, 4.952], [8.075, 2.929, 8.861], [4.342, 2.717, 1.647], [7.385, 5.6, 3.889], [0.446, 8.184, 3.685], [10.059, 6.589, 1.52], [4.672, 1.126, 6.868], [4.525, 3.335, 7.74], [6.862, 4.653, 1.456], [1.726, 4.465, 2.876], [1.807, 5.762, 0.683], [8.116, 1.306, 4.647], [5.124, 0.01, 9.388], [5.359, 0.171, 1.851], [10.231, 1.395, 3.094], [6.653, 5.119, 8.775], [6.14, 4.703, 6.286], [10.139, 8.148, 7.381]], "Ti": [[0.141, 6.026, 10.265], [2.09, 4.492, 4.848], [1.868, 9.876, 5.073], [10.397, 9.904, 3.007], [7.656, 4.187, 7.381], [8.688, 5.645, 2.55], [9.552, 1.687, 8.489], [6.734, 8.708, 2.093], [5.176, 10.095, 5.493], [0.329, 3.052, 2.658], [4.732, 5.135, 8.082], [0.644, 4.071, 7.374], [4.608, 1.291, 0.476]], "Zr": [[1.312, 0.967, 10.372], [7.869, 3.286, 0.393], [2.893, 1.804, 7.749], [3.667, 6.97, 0.378], [3.712, 7.251, 5.78], [7.358, 6.731, 10.101], [1.37, 8.821, 8.375], [3.006, 3.901, 0.755], [9.91, 1.602, 5.249], [8.508, 9.311, 7.346], [8.81, 10.515, 0.48], [5.511, 4.89, 3.126], [10.371, 7.212, 5.534], [6.733, 1.149, 3.278], [5.206, 2.857, 5.671], [6.95, 6.565, 5.654], [6.325, 1.398, 8.378]]}}, "structure_relaxed_by_dft": {"cubic_cell_side_angstrom": 10.501, "positions_angstrom": {"Hf": [[5.228, 8.701, 8.427], [1.251, 6.54, 2.621], [3.598, 9.585, 2.418]], "O": [[2.302, 0.064, 8.716], [8.52, 5.614, 6.61], [0.611, 3.189, 4.563], [1.718, 8.247, 6.213], [10.36, 10.245, 9.259], [6.259, 3.097, 3.806], [0.435, 7.625, 9.702], [3.377, 5.657, 6.94], [0.73, 5.414, 6.175], [3.16, 2.27, 9.846], [3.184, 8.049, 9.129], [2.017, 0.776, 6.078], [2.47, 7.986, 1.807], [6.947, 2.458, 6.679], [3.673, 9.124, 4.455], [7.708, 1.556, 1.48], [2.279, 6.338, 4.433], [7.95, 0.365, 8.961], [8.494, 9.764, 2.513], [0.213, 10.16, 1.201], [4.069, 9.087, 6.792], [0.866, 2.207, 8.509], [1.861, 10.355, 3.279], [3.82, 5.081, 9.682], [4.113, 5.442, 1.763], [6.015, 2.323, 10.157], [4.945, 1.102, 4.438], [6.465, 9.876, 6.928], [2.996, 0.208, 0.854], [7.485, 8.036, 8.553], [7.484, 7.048, 1.805], [8.357, 8.051, 5.561], [8.825, 5.336, 10.157], [7.287, 9.033, 0.387], [9.315, 3.891, 2.012], [9.647, 1.871, 10.415], [6.285, 9.517, 4.003], [0.753, 4.832, 8.964], [5.473, 7.075, 7.048], [5.416, 7.184, 9.855], [2.194, 3.351, 6.565], [3.881, 4.052, 4.522], [9.587, 3.119, 6.92], [9.469, 0.576, 6.99], [1.357, 2.641, 1.162], [9.947, 5.864, 3.869], [4.963, 8.146, 1.74], [5.143, 6.573, 4.432], [10.453, 10.13, 4.953], [8.056, 2.941, 8.823], [4.327, 2.722, 1.655], [7.381, 5.562, 3.893], [0.404, 8.162, 3.679], [10.038, 6.585, 1.521], [4.655, 1.12, 6.818], [4.569, 3.291, 7.759], [6.851, 4.645, 1.45], [1.731, 4.467, 2.87], [1.804, 5.767, 0.688], [8.096, 1.265, 4.669], [5.092, 0.029, 9.351], [5.375, 0.177, 1.825], [10.208, 1.394, 3.106], [6.649, 5.128, 8.736], [6.12, 4.707, 6.271], [10.105, 8.144, 7.363]], "Ti": [[0.134, 6.006, 10.256], [2.098, 4.477, 4.848], [1.851, 9.859, 5.077], [10.362, 9.878, 3.007], [7.65, 4.196, 7.346], [8.676, 5.622, 2.549], [9.537, 1.699, 8.47], [6.727, 8.683, 2.113], [5.147, 10.071, 5.484], [0.336, 3.052, 2.664], [4.737, 5.112, 8.067], [0.672, 4.051, 7.382], [4.601, 1.301, 0.479]], "Zr": [[1.303, 0.971, 10.365], [7.862, 3.286, 0.375], [2.9, 1.791, 7.752], [3.66, 6.966, 0.377], [3.695, 7.238, 5.768], [7.351, 6.766, 10.096], [1.362, 8.812, 8.355], [2.99, 3.906, 0.755], [9.896, 1.604, 5.256], [8.472, 9.301, 7.311], [8.781, 10.495, 0.459], [5.512, 4.871, 3.101], [10.329, 7.169, 5.537], [6.75, 1.128, 3.264], [5.201, 2.843, 5.634], [6.919, 6.567, 5.624], [6.295, 1.418, 8.347]]}}, "run_times": ["melt and quench on the learned potential PET-MAD-S 1.6 (with VASP's single points, to correct its pressure), 6 runs (99 to 102 atoms): 6,237 to 7,175 s each on 4 vCPUs (AMD EPYC).", "r²SCAN+rVV10 relaxation in VASP, 6 runs (99 to 102 atoms): 352 to 583 s each on 16 vCPUs (AMD EPYC, Intel Xeon).", "r²SCAN response to a field in VASP, 4 runs (99 to 102 atoms): 1,768 to 2,610 s each on 16 vCPUs (AMD EPYC).", "r²SCAN+rVV10 force constants in VASP, 4 runs (99 to 102 atoms): 635 to 1,057 s each on 16 vCPUs (AMD EPYC).", "r²SCAN+rVV10 elastic constants in VASP, 5 runs (99 to 102 atoms): 960 to 1,987 s each on 16 vCPUs (AMD EPYC, Intel Xeon).", "HSE06 levels in VASP, 4 runs (99 to 102 atoms): 310 to 418 s each on 16 vCPUs (AMD EPYC).", "r²SCAN optical spectrum in VASP, 4 runs (99 to 102 atoms): 630 to 1,137 s each on 16 vCPUs (AMD EPYC).", "r²SCAN+rVV10 elastic constants in VASP, with no result: 1,290 s on 16 vCPUs (AMD EPYC)."]}